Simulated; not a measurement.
{"formula": "W3Mo5", "space_group": "Cmmm", "property": "optical response and colour of a metal", "method": {"name": "r²SCAN", "program": "dft", "known_error": "In our tests on 21 metals, its reflectance near 633 nm missed the measured one by 4 percentage points in the median, but by 19 to 28 in copper, TiN and AuAl₂, and in an earlier test by 38 in VN."}, "notes": ["The spectrum is that of independent particles, without local fields or spin–orbit coupling. The free electrons' damping isn't calculated, but taken as 0.1 eV. The transitions between bands are smeared by 0.1 eV, and their lifetimes, which would smooth peaks and dips, are left out.", "A reflectance is a flat surface's at normal incidence, and the colour is that of its mirror reflection in daylight. They and ε are means over polarisations. The film is free-standing and has that mean ε, and the sunlight is AM1.5G. The sphere is far smaller than the wavelength, and a value for a range is a mean over photon energy.", "The lowest plasmon is taken as the first energy at which ε₁ rises through zero with an ε₂ under 2, or under 5 if that zero is sharp. The strongest peak of energy loss can lie far higher. Over 8 eV ε₁ often grazes zero, so the plasmon can be many eV wide, and another zero could have counted. Its energy hasn't been tested against measurement."], "values": {"unscreened_plasma_energy_of_free_electrons_eV": 7.39, "least_unscreened_plasma_energy_over_polarisations_eV": 7.31, "polarisation_of_plasmon_and_onset": "none, as they are those of the mean ε", "lowest_plasmon_eV": 15.61, "interband_onset_eV": null, "reflectance_percent": {"450 nm": 58, "550 nm": 57, "633 nm": 56, "650 nm": 57}, "permittivity_at_633_nm": {"ε1": 3.4, "ε2": 26}, "interband_ε2": {"0.5 eV": 56, "0.75 eV": 33, "1 eV": 26, "1.25 eV": 21, "1.5 eV": 22, "2 eV": 26, "3 eV": 24, "5 eV": 26}, "colour_CIELAB": {"L*": 80, "a*": 0, "b*": -1, "C*": 1}, "sunlight_absorbed_by_an_opaque_piece_percent": 35, "daylight_through_a_10_nm_film_percent": 16, "width_of_hyperbolic_range_eV": 0.0, "absorption_of_a_small_sphere_in_water_um2_per_um3": {"400 to 700 nm": 9.3, "700 to 1350 nm": 4.8}, "mean_interband_ε2_from_800_to_2500_nm": 28}, "structure": {"cell": {"a": 6.311, "b": 8.935, "c": 4.467}, "sites": [["W", "2a", 0, 0, 0], ["W", "4j", 0, 0.2493, 0.5], ["Mo", "2b", 0.5, 0, 0], ["Mo", "4e", 0.25, 0.25, 0], ["Mo", "4h", 0.2503, 0, 0.5]], "relaxed_in": "r²SCAN", "starting_structure": "a calculated one from the Alexandria database"}, "ground_state": {"method": "r²SCAN", "program": "dft", "energy_above_hull_meV_per_atom": 2, "magnetic_order": "none"}, "notes_on_the_results": {"notes": ["The free electrons' plasma energy is 7.39 eV (7.5 along a, 7.4 along b and 7.3 along c). The mean ε₁ first rises through zero at 1.57 eV, but with an ε₂ of 25 that is too damped to count as a plasmon. The lowest zero that is sharp, or has little loss, is the plasmon at 15.61 eV.", "Up to 8 eV, the mean ε₂ of the transitions between bands has local peaks of 28 at 2.7 eV and 28 at 4.8 eV. It is already over 1 at 0.3 eV, the lowest energy that is looked at, so no onset is given. A clear window, in which it stays under 1 just above the plasmon, is looked for only where the plasmon lies under 5 eV.", "The absorption of a small sphere of it in water has no strong, clear peak between 0.5 and 5 eV, but rises to 20 μm² per μm³ by 5 eV. The sphere's plasmon needs ε₁ near −3.5 and a small ε₂."]}, "run_times": {"this_property": ["r²SCAN single point with independent-particle optics (8 atoms, 480 k-points, 79 empty bands): 51 min on 4 vCPUs (AMD EPYC)."]}}